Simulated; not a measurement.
{"formula": "HfGaGe", "space_group": "Cmcm", "property": "relaxed structure and formation energy", "method": {"name": "r²SCAN", "program": "dft", "known_error": "On alloys and other crystals with few anions or none in our tests, it missed measured formation enthalpies by 0.05 eV per atom and volumes by 1.5% on average. Its competing phases and elements may have used one too. Put on one zero, their energies agreed within 0.13 meV per atom in nine of ten, but about one magnetic run in fifty ended in another state."}, "notes": ["A learned potential took the relaxation's first steps, and DFT finished it. No distortion of lower symmetry was looked for, except any that an order of spins or orbitals brings, so the crystal may be unstable against one.", "The values with spin–orbit coupling rest on a further run, with no atom moved. All the others leave it out.", "The hull is built from a list of measured and predicted phases of these elements, in the same method. Most of those were relaxed by a learned potential and then loosely by DFT, which in a few left the potential's cell as it was.", "In our tests the cohesive energies of 22 transition metals missed by 0.4 eV per atom on average, and a compound carries its elements' errors in proportion.", "The states at the Fermi level are averaged over about 0.1 eV.", "The formation energy is relative to hcp Hf, α-Ga and diamond Ge.", "Our list of phases has no other structure of this formula, so none was compared."], "structure": {"cell": {"a": 3.807, "b": 14.707, "c": 3.783}, "sites": [["Hf", "4c", 0, 0.0968, 0.25], ["Ga", "4c", 0, 0.7518, 0.25], ["Ge", "4c", 0, 0.4329, 0.25]], "relaxed_in": "r²SCAN", "before_relaxation": {"source": "a calculated one from the Alexandria database", "space_group": "Cmcm", "cell": {"a": 3.828, "b": 14.789, "c": 3.819}, "sites": [["Hf", "4c", 0, 0.0965, 0.25], ["Ga", "4c", 0, 0.7515, 0.25], ["Ge", "4c", 0, 0.4319, 0.25]]}}, "values": {"formation_energy_eV_per_atom": -0.49, "energy_above_hull_meV_per_atom": 19, "cohesive_energy_eV_per_atom": 4.85, "band_gap_eV": 0.0, "states_at_fermi_level_per_eV_per_atom": 0.36, "unenhanced_sommerfeld_coefficient_mJ_per_K2_per_mol_of_atoms": 0.84, "density_g_per_cm3": 10.06, "volume_Å3_per_atom": 17.65, "magnetic_order": "none", "formation_energy_with_spin_orbit_eV_per_atom": -0.49, "band_gap_with_spin_orbit_eV": 0.0, "states_at_fermi_level_with_spin_orbit_per_eV_per_atom": 0.36, "dimensions_of_bonding": 3, "is_polar": false, "nearest_neighbours_Å": {"Ga–Ga": 2.68, "Hf–Ge": 2.72}, "neighbours": {"Hf": "6 Ge (4 at 2.72 and 2 at 3.07 Å), 4 Ga (2 at 2.92 and 2 at 2.97 Å) and 2 Hf at 3.42 Å", "Ga": "4 Ga at 2.68 Å, 4 Hf (2 at 2.92 and 2 at 2.97 Å) and 4 Ge (2 at 3.27 and 2 at 3.31 Å)", "Ge": "6 Hf (4 at 2.72 and 2 at 3.07 Å), 2 Ge at 2.73 Å and 4 Ga (2 at 3.27 and 2 at 3.31 Å)"}, "lowest_mixture_of_other_formulas": [{"formula": "Hf2GaGe3", "space_group": "Amm2", "share_of_atoms": 0.56, "formation_energy_eV_per_atom": -0.509, "structure_is_by_analogy": true}, {"formula": "HfGa3", "space_group": "I4/mmm", "share_of_atoms": 0.32, "formation_energy_eV_per_atom": -0.412, "structure_is_from": "the Materials Project"}, {"formula": "Hf5Ge4", "space_group": "Pnma", "share_of_atoms": 0.12, "formation_energy_eV_per_atom": -0.763, "structure_is_from": "the Materials Project"}], "energy_above_that_mixture_meV_per_atom": 19}, "notes_on_the_results": {"notes": ["The relaxed crystal is itself among the listed phases, one from Alexandria.", "No lower state came from starting with parallel spins."]}, "run_times": {"relaxation_and_ground_state": ["The learned potential PET-MAD, first guess at the structure, which DFT may not use (6 atoms): 9 s on 4 vCPUs (AMD EPYC).", "r²SCAN single point, 5 runs (6 atoms): from 5 s (320 k-points, light settings) to 14 s (320 k-points, spin-polarised, light settings) on 4 vCPUs, summing to 53 s.", "r²SCAN relaxation, 2 runs (6 atoms): 17 s (384 k-points, 5 steps) and 28 s (880 k-points, 6 steps) on 4 vCPUs (Intel Xeon).", "r²SCAN single point with band energies (6 atoms, 448 k-points, bands at 351 k-points): 11 s on 4 vCPUs (AMD EPYC 9R45).", "r²SCAN single point with density of states (6 atoms, 160 k-points, 1,280-point k-mesh for the density of states): 10 s on 4 vCPUs (Intel Xeon 6975P-C).", "r²SCAN+SOC single point with density of states (6 atoms, 160 k-points, 1,280-point k-mesh for the density of states): 1.8 min on 4 vCPUs (Intel Xeon Platinum 8175M).", "Together these used 16 vCPU-minutes."]}}